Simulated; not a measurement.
{"formula": "HfTi2Rh5", "space_group": "Pbam", "property": "plasma frequency and Fermi velocity", "method": {"name": "r²SCAN", "program": "The DFT code and BoltzTraP2 26.3.1", "known_error": "In our tests on 28 metals, its plasma frequencies missed the measured ones by 13% in the median and were mostly too high, most of all in the magnets Fe and FeSn, at 1.7 and 2.6 times the measured."}, "notes": ["BoltzTraP2 interpolated the bands from 1020 irreducible k-points. The sums over the Fermi surface are at 300 K, without spin–orbit coupling. The plasma frequency is Drude's, unscreened. All electrons are taken to have one mean free path λ, which isn't calculated. Correlations that make electrons heavier are left out."], "structure": {"cell": {"a": 5.46, "b": 10.633, "c": 4.144}, "sites": [["Hf", "2a", 0, 0, 0], ["Ti", "4h", 0.1582, 0.3535, 0.5], ["Rh", "2c", 0, 0.5, 0], ["Rh", "4g", 0.1007, 0.7588, 0], ["Rh", "4h", 0.1975, 0.1121, 0.5]], "relaxed_in": "r²SCAN", "starting_structure": "a calculated one from the Alexandria database"}, "values": {"plasma_frequency_eV": 2.91, "rms_fermi_velocity_1e5_m_per_s": 3.26, "resistivity_times_mean_free_path_1e-16_ohm_m2": 21.3, "lowest_plasma_frequency_eV": 2.79, "highest_plasma_frequency_eV": 3.09, "resistivity_times_mean_free_path_along_best_axis_1e-16_ohm_m2": 17.9, "resistivity_times_mean_free_path_along_worst_axis_1e-16_ohm_m2": 26.0}, "ground_state": {"method": "r²SCAN", "program": "dft", "energy_above_hull_meV_per_atom": 70, "magnetic_order": "none"}, "notes_on_the_results": {"notes": ["The plasma frequency is 3.09 eV along c, 2.83 along b and 2.79 along a, with a root mean square of 2.91. On their own k-mesh, these sums have 0.46 states per eV and atom at the Fermi level.", "The resistivity times λ is 17.9 × 10⁻¹⁶ Ω m² along c, 21.3 along b and 26.0 along a, with a harmonic mean of 21.3."]}, "run_times": {"this_property": ["r²SCAN single point with band energies, 8 runs (16 atoms, 180 k-points): from 25 s (bands at 64 k-points) to 64 s (bands at 396 k-points) on 16 vCPUs, summing to 6.5 min.", "BoltzTraP2, band interpolation and Boltzmann transport, 4 runs (16 atoms, 9 bands): from 3 s (64 irreducible k-points) to 7 s (1,020 irreducible k-points) on 4 vCPUs (Intel Xeon), summing to 16 s.", "Together these used 1.8 vCPU-hours."]}}